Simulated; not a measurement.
{"pair": "P–Au", "atomic_numbers": [15, 79], "series": ["Short-range repulsion between P and another atom", "Short-range repulsion between Au and another atom"], "about": "The energy of two neutral atoms as they're pushed together, over that of the separate atoms in the same method. It sets how an ion scatters and slows in plasma etching, sputtering and implantation. Each value is that of the lowest electronic state found with the nuclei at rest. A real collision can be too fast to stay in that state, and can eject electrons, and in a solid the neighbours change the last few eV.", "method": "All-electron calculations in PySCF, spin-unrestricted, with scalar relativity (spin-free X2C), Gaussian nuclei, density fitting and no spin–orbit coupling. The basis is Dyall's uncontracted all-electron triple-zeta one, to which we added even-tempered diffuse functions, and d and f functions in its gaps. It has no counterpoise correction. Of the functionals, r²SCAN is the main one, and only ωB97M-V has a term for dispersion.", "search": "At each distance r²SCAN searched the spins and the numbers of filled σ, π, δ and φ orbitals, in the like double-zeta basis, with real orbitals and the symmetry C2v. It moved one electron at a time, tried the neighbouring distances' configurations and orbitals, and tried opposite spins on the two atoms. The other methods ranked up to twelve of its configurations within 2 eV of its lowest, in that basis. Its own lowest few and each of theirs were then run in the triple-zeta basis, where each method gives its lowest. They all start from r²SCAN's orbitals, so they can miss a state that it puts higher or lacks, as where Hartree–Fock would part the two spins further, or slide into another of the same symmetry. No solution's stability was tested, so one may be a saddle point, and too high. For each free atom, up to eight within 2 eV were run in every method. A d-block atom was also run from every high-spin filling of its s and d orbitals, and of their hybrids. Under about 100 eV, Hartree–Fock then made a like search of its own for the pair, and gives the lower of its two results. MP2 and CCSD(T) weren't run on that search's states.", "correlated_methods": "CCSD(T) is unrestricted MP2 in the triple-zeta basis, plus the difference between CCSD(T) and MP2 in the double-zeta one, without its highest empty orbitals. For the pair it's the lowest over the configurations that are lowest in r²SCAN, ωB97M-V or MP2. A run with an amplitude over 0.6 has broken down, and isn't counted, for the pair or for an atom. CCSD(T) also needs the same Hartree–Fock determinant in both bases. So under 100 eV it isn't given where a jump in the difference between their MP2 correlation energies suggests otherwise, as at about 0.2% of points. MP2 and CCSD(T) correlate the outer 16 of the 94 electrons, and are given only at distances where a gap still lies between those and the rest. In MP2 tests of four heavy pairs that freeze shallow shells, that raised the repulsion by up to 4% at 20 to 110 eV, and by up to 16% at a few eV.", "formulas": "ZBL, Kr–C and Molière aren't calculations of this pair. They're the general screened Coulomb formulas that simulators of sputtering and implantation use, with the last two on Firsov's screening length, as in SDTrimSP's manual (Mutzke et al., report IPP 2019-02).", "numerical_checks": "A sample of 89 pairs was searched again, about twice as widely. Atoms with open d shells are the hardest to search, and there is one such atom in 39 of those pairs, and two in 14. Of the sample's 1845 distances, the second search was over 0.05 eV lower at 5 (at worst by 0.08 eV, for Mg–La at 2.2 Å, or 4% of its energy of 2.11 eV), and the first at 4 (at worst by 0.12 eV, for Br–Zr at 2 Å, or 7.1% of its energy of -1.67 eV). At 24 test geometries of 12 pairs, a much finer grid, exact integrals on the same density, and dropping fewer nearly dependent functions each moved r²SCAN's repulsion by at most 0.004 eV, and at most 0.7%.", "lab_check": "This sort of pair hasn't been checked against measurements, which we have only for pairs of noble gases. Pairs of noble gases missed our check against 26 curves of 14 pairs, which were fitted to the scattering of fast beams between 1954 and 1974, and mostly come from one review (Leonas, Sov. Phys. Usp. 15, 266 (1973)). At the middles of those curves, from 0.4 to 78 eV, r²SCAN's closest approach is off by a mean 5.4% (the mark was 5%, the signed mean is +3.7% and the worst 13%), CCSD(T)'s by 5.4% and the ZBL formula's by 9.7%. In its changes between pairs, of a mean 0.61 Å, r²SCAN is off by 21% (the mark was a third), with the right sign in 219 of the 222 over 0.1 Å.", "free_atoms_in_r²SCAN": {"P": {"spin": 3, "highest_filled_level_eV": -6.68}, "Au": {"spin": 1, "highest_filled_level_eV": -6.33}}, "energies_eV": [{"distance_Å": 0.25, "r²SCAN": 10948.2, "LDA": 10929.8, "PBE0": 10944.5, "ωB97M-V": 10947.9, "Hartree–Fock": 10957.2, "ZBL": 11748.6, "Kr–C": 10939.6, "Molière": 11103.7}, {"distance_Å": 0.3, "r²SCAN": 7008.2, "LDA": 6992.7, "PBE0": 7005.3, "ωB97M-V": 7008.0, "Hartree–Fock": 7015.7, "ZBL": 7566.9, "Kr–C": 7039.2, "Molière": 7444.0}, {"distance_Å": 0.35, "r²SCAN": 4712.8, "LDA": 4699.1, "PBE0": 4710.3, "ωB97M-V": 4712.9, "Hartree–Fock": 4719.7, "ZBL": 5090.8, "Kr–C": 4720.8, "Molière": 5218.8}, {"distance_Å": 0.4, "r²SCAN": 3277.4, "LDA": 3265.6, "PBE0": 3275.4, "ωB97M-V": 3277.6, "Hartree–Fock": 3283.8, "ZBL": 3543.6, "Kr–C": 3268.4, "Molière": 3773.8}, {"distance_Å": 0.45, "r²SCAN": 2324.9, "LDA": 2315.1, "PBE0": 2323.5, "ωB97M-V": 2325.2, "Hartree–Fock": 2330.2, "ZBL": 2534.8, "Kr–C": 2321.8, "Molière": 2789.8}, {"distance_Å": 0.5, "r²SCAN": 1681.1, "LDA": 1672.8, "PBE0": 1680.1, "ωB97M-V": 1681.4, "Hartree–Fock": 1685.6, "MP2": 1683.5, "CCSD(T)": 1684.0, "ZBL": 1854.0, "Kr–C": 1684.9, "Molière": 2096.2}, {"distance_Å": 0.6, "r²SCAN": 935.7, "LDA": 929.4, "PBE0": 935.2, "ωB97M-V": 935.9, "Hartree–Fock": 939.7, "MP2": 937.6, "CCSD(T)": 938.1, "ZBL": 1044.9, "Kr–C": 934.0, "Molière": 1224.8}, {"distance_Å": 0.7, "r²SCAN": 556.8, "LDA": 551.6, "PBE0": 556.6, "ωB97M-V": 557.1, "Hartree–Fock": 560.9, "MP2": 558.8, "CCSD(T)": 559.2, "ZBL": 620.6, "Kr–C": 545.8, "Molière": 738.6}, {"distance_Å": 0.8, "r²SCAN": 343.1, "LDA": 338.8, "PBE0": 343.1, "ωB97M-V": 343.4, "Hartree–Fock": 347.5, "MP2": 345.0, "CCSD(T)": 345.5, "ZBL": 383.2, "Kr–C": 331.5, "Molière": 455.3}, {"distance_Å": 0.9, "r²SCAN": 211.1, "LDA": 207.8, "PBE0": 211.2, "ωB97M-V": 211.6, "Hartree–Fock": 214.8, "MP2": 212.5, "CCSD(T)": 213.0, "ZBL": 243.9, "Kr–C": 207.3, "Molière": 285.2}, {"distance_Å": 1.0, "r²SCAN": 130.0, "LDA": 127.3, "PBE0": 130.2, "ωB97M-V": 130.5, "Hartree–Fock": 133.3, "MP2": 130.8, "CCSD(T)": 131.3, "ZBL": 159.2, "Kr–C": 132.4, "Molière": 180.9}, {"distance_Å": 1.1, "r²SCAN": 80.07, "LDA": 77.88, "PBE0": 80.4, "ωB97M-V": 80.63, "Hartree–Fock": 83.22, "MP2": 80.47, "CCSD(T)": 81.1, "ZBL": 106.1, "Kr–C": 85.98, "Molière": 115.9}, {"distance_Å": 1.2, "r²SCAN": 49.42, "LDA": 47.56, "PBE0": 49.8, "ωB97M-V": 49.99, "Hartree–Fock": 52.53, "MP2": 49.63, "CCSD(T)": 50.29, "ZBL": 72.14, "Kr–C": 56.53, "Molière": 74.92}, {"distance_Å": 1.3, "r²SCAN": 30.17, "LDA": 28.54, "PBE0": 30.58, "ωB97M-V": 30.76, "Hartree–Fock": 33.31, "MP2": 30.33, "CCSD(T)": 30.98, "ZBL": 49.89, "Kr–C": 37.53, "Molière": 48.75}, {"distance_Å": 1.4, "r²SCAN": 17.84, "LDA": 16.38, "PBE0": 18.27, "ωB97M-V": 18.45, "Hartree–Fock": 21.02, "MP2": 18.01, "CCSD(T)": 18.63, "ZBL": 35.05, "Kr–C": 25.11, "Molière": 31.91}, {"distance_Å": 1.5, "r²SCAN": 9.85, "LDA": 8.535, "PBE0": 10.3, "ωB97M-V": 10.48, "Hartree–Fock": 13.05, "MP2": 10.06, "CCSD(T)": 10.64, "ZBL": 24.98, "Kr–C": 16.91, "Molière": 20.99}, {"distance_Å": 1.6, "r²SCAN": 4.683, "LDA": 3.497, "PBE0": 5.147, "ωB97M-V": 5.326, "Hartree–Fock": 7.849, "MP2": 4.932, "CCSD(T)": 5.469, "ZBL": 18.05, "Kr–C": 11.45, "Molière": 13.87}, {"distance_Å": 1.8, "r²SCAN": -0.658, "LDA": -1.633, "PBE0": -0.204, "ωB97M-V": -0.015, "Hartree–Fock": 2.286, "MP2": -0.31, "CCSD(T)": 0.082, "ZBL": 9.753, "Kr–C": 5.313, "Molière": 6.128}, {"distance_Å": 2.0, "r²SCAN": -2.52, "LDA": -3.343, "PBE0": -2.112, "ωB97M-V": -1.929, "Hartree–Fock": 0.062, "MP2": -2.067, "CCSD(T)": -1.859, "ZBL": 5.483, "Kr–C": 2.499, "Molière": 2.741}], "closest_approach": {"about": "The turning point of a head-on collision with that energy in the centre-of-mass frame, by interpolating each method's energies.", "values": [{"energy_eV": 1, "distance_Å": {"r²SCAN": 1.713, "LDA": 1.673, "PBE0": 1.733, "ωB97M-V": 1.742, "Hartree–Fock": 1.869, "MP2": 1.726, "CCSD(T)": 1.748, "ZBL": 2.654, "Kr–C": 2.247, "Molière": 2.254}, "formulas'_errors_in_%_of_r²SCAN's_distance": {"ZBL": 54.9, "Kr–C": 31.1, "Molière": 31.6}, "of_the_methods_but_Hartree–Fock": {"spread_in_%_of_r²SCAN's_distance": 4.4, "against_ZBL": "all stop the atoms closer together"}}, {"energy_eV": 3, "distance_Å": {"r²SCAN": 1.645, "LDA": 1.613, "PBE0": 1.659, "ωB97M-V": 1.665, "Hartree–Fock": 1.766, "MP2": 1.653, "CCSD(T)": 1.669, "ZBL": 2.222, "Kr–C": 1.951, "Molière": 1.977}, "formulas'_errors_in_%_of_r²SCAN's_distance": {"ZBL": 35.1, "Kr–C": 18.6, "Molière": 20.2}, "of_the_methods_but_Hartree–Fock": {"spread_in_%_of_r²SCAN's_distance": 3.4, "against_ZBL": "all stop the atoms closer together"}}, {"energy_eV": 10, "distance_Å": {"r²SCAN": 1.498, "LDA": 1.478, "PBE0": 1.505, "ωB97M-V": 1.508, "Hartree–Fock": 1.554, "MP2": 1.501, "CCSD(T)": 1.51, "ZBL": 1.792, "Kr–C": 1.635, "Molière": 1.68}, "formulas'_errors_in_%_of_r²SCAN's_distance": {"ZBL": 19.6, "Kr–C": 9.2, "Molière": 12.2}, "of_the_methods_but_Hartree–Fock": {"spread_in_%_of_r²SCAN's_distance": 2.2, "against_ZBL": "all stop the atoms closer together"}}, {"energy_eV": 30, "distance_Å": {"r²SCAN": 1.301, "LDA": 1.29, "PBE0": 1.304, "ωB97M-V": 1.305, "Hartree–Fock": 1.323, "MP2": 1.302, "CCSD(T)": 1.307, "ZBL": 1.445, "Kr–C": 1.356, "Molière": 1.415}, "formulas'_errors_in_%_of_r²SCAN's_distance": {"ZBL": 11.1, "Kr–C": 4.2, "Molière": 8.7}, "of_the_methods_but_Hartree–Fock": {"spread_in_%_of_r²SCAN's_distance": 1.2, "against_ZBL": "all stop the atoms closer together"}}, {"energy_eV": 100, "distance_Å": {"r²SCAN": 1.054, "LDA": 1.049, "PBE0": 1.055, "ωB97M-V": 1.055, "Hartree–Fock": 1.061, "MP2": 1.055, "CCSD(T)": 1.056, "ZBL": 1.115, "Kr–C": 1.065, "Molière": 1.134}, "formulas'_errors_in_%_of_r²SCAN's_distance": {"ZBL": 5.8, "Kr–C": 1.0, "Molière": 7.6}, "of_the_methods_but_Hartree–Fock": {"spread_in_%_of_r²SCAN's_distance": 0.7, "against_ZBL": "all stop the atoms closer together"}}, {"energy_eV": 300, "distance_Å": {"r²SCAN": 0.828, "LDA": 0.825, "PBE0": 0.828, "ωB97M-V": 0.828, "Hartree–Fock": 0.831, "MP2": 0.829, "CCSD(T)": 0.829, "ZBL": 0.853, "Kr–C": 0.821, "Molière": 0.889}, "formulas'_errors_in_%_of_r²SCAN's_distance": {"ZBL": 3.1, "Kr–C": -0.8, "Molière": 7.4}, "of_the_methods_but_Hartree–Fock": {"spread_in_%_of_r²SCAN's_distance": 0.5, "against_ZBL": "all stop the atoms closer together"}}, {"energy_eV": 1000, "distance_Å": {"r²SCAN": 0.588, "LDA": 0.587, "PBE0": 0.588, "ωB97M-V": 0.588, "Hartree–Fock": 0.589, "MP2": 0.588, "CCSD(T)": 0.588, "ZBL": 0.608, "Kr–C": 0.588, "Molière": 0.639}, "formulas'_errors_in_%_of_r²SCAN's_distance": {"ZBL": 3.4, "Kr–C": 0.0, "Molière": 8.8}, "of_the_methods_but_Hartree–Fock": {"spread_in_%_of_r²SCAN's_distance": 0.3, "against_ZBL": "all stop the atoms closer together"}}, {"energy_eV": 3000, "distance_Å": {"r²SCAN": 0.4126, "LDA": 0.4121, "PBE0": 0.4125, "ωB97M-V": 0.4126, "Hartree–Fock": 0.4129, "ZBL": 0.4244, "Kr–C": 0.4122, "Molière": 0.4377}, "formulas'_errors_in_%_of_r²SCAN's_distance": {"ZBL": 2.9, "Kr–C": -0.1, "Molière": 6.1}, "of_the_methods_but_Hartree–Fock": {"spread_in_%_of_r²SCAN's_distance": 0.1, "against_ZBL": "all stop the atoms closer together"}}]}, "momentum_transfer_cross_section": {"about": "The classical scattering integral of 1 − cos θ over the impact area, at that energy in the centre-of-mass frame, by our own quadrature. A calculated curve counts only where it's positive, so the pair's attraction is left out. The nuclear stopping is the energy that the moving atom loses to one at rest, integrated over the impact area, and so is that area times half its loss in a head-on collision. It's for the elements' mean masses, and leaves out electronic stopping.", "values": [{"energy_eV": 100, "area_Å²": {"r²SCAN": 4.02, "LDA": 3.98, "PBE0": 4.03, "ωB97M-V": 4.03, "Hartree–Fock": 4.08, "MP2": 4.03, "CCSD(T)": 4.04, "ZBL": 4.57, "Kr–C": 4.14, "Molière": 4.62}, "formulas'_errors_in_%_of_r²SCAN's_area": {"ZBL": 13.6, "Kr–C": 2.8, "Molière": 14.9}, "nuclear_stopping": {"P on Au": {"energy_in_the_laboratory_eV": 116, "eV_Å²": {"r²SCAN": 109.0, "ZBL": 124.0}}, "Au on P": {"energy_in_the_laboratory_eV": 736, "eV_Å²": {"r²SCAN": 695.0, "ZBL": 790.0}}}}, {"energy_eV": 300, "area_Å²": {"r²SCAN": 2.57, "LDA": 2.55, "PBE0": 2.57, "ωB97M-V": 2.57, "Hartree–Fock": 2.58, "MP2": 2.57, "CCSD(T)": 2.57, "ZBL": 2.75, "Kr–C": 2.54, "Molière": 2.94}, "formulas'_errors_in_%_of_r²SCAN's_area": {"ZBL": 7.1, "Kr–C": -1.2, "Molière": 14.6}, "nuclear_stopping": {"P on Au": {"energy_in_the_laboratory_eV": 347, "eV_Å²": {"r²SCAN": 209.0, "ZBL": 224.0}}, "Au on P": {"energy_in_the_laboratory_eV": 2208, "eV_Å²": {"r²SCAN": 1330.0, "ZBL": 1420.0}}}}, {"energy_eV": 1000, "area_Å²": {"r²SCAN": 1.37, "LDA": 1.37, "PBE0": 1.37, "ωB97M-V": 1.37, "Hartree–Fock": 1.38, "MP2": 1.37, "CCSD(T)": 1.38, "ZBL": 1.45, "Kr–C": 1.35, "Molière": 1.61}, "formulas'_errors_in_%_of_r²SCAN's_area": {"ZBL": 5.8, "Kr–C": -1.4, "Molière": 17.0}, "nuclear_stopping": {"P on Au": {"energy_in_the_laboratory_eV": 1157, "eV_Å²": {"r²SCAN": 373.0, "ZBL": 394.0}}, "Au on P": {"energy_in_the_laboratory_eV": 7359, "eV_Å²": {"r²SCAN": 2370.0, "ZBL": 2510.0}}}}, {"energy_eV": 3000, "area_Å²": {"r²SCAN": 0.697, "LDA": 0.694, "PBE0": 0.696, "ωB97M-V": 0.697, "Hartree–Fock": 0.697, "ZBL": 0.739, "Kr–C": 0.695, "Molière": 0.807}, "formulas'_errors_in_%_of_r²SCAN's_area": {"ZBL": 6.1, "Kr–C": -0.2, "Molière": 15.9}, "nuclear_stopping": {"P on Au": {"energy_in_the_laboratory_eV": 3472, "eV_Å²": {"r²SCAN": 568.0, "ZBL": 602.0}}, "Au on P": {"energy_in_the_laboratory_eV": 22077, "eV_Å²": {"r²SCAN": 3610.0, "ZBL": 3830.0}}}}]}, "electronic_states": {"about": "In r²SCAN. The screening is the energy as a share of the bare nuclei's repulsion. The spin is the excess of electrons with one spin over those with the other, or 2S. Where S² is well over S(S + 1), the determinant mixes several spin states, and its spin needn't be the true ground state's. Other methods' spins are given where their lowest configuration's differs. A dipole is positive if the second atom's end is. The next configuration's energy is over the lowest's, and is given only where one that was run lies within 1 eV. It has to differ in its numbers of σ, π, δ or φ electrons, or of doubly filled orbitals.", "values": [{"distance_Å": 0.25, "screening": 0.16, "electrons": "34 σ, 40 π, 16 δ, 4 φ", "spin": 0, "S²": 0.0, "highest_filled_level_eV": -5.75, "dipole_D": -4.02, "starts_tried": 7}, {"distance_Å": 0.3, "screening": 0.123, "electrons": "34 σ, 40 π, 16 δ, 4 φ", "spin": 0, "S²": 0.0, "highest_filled_level_eV": -4.45, "dipole_D": -5.48, "starts_tried": 8}, {"distance_Å": 0.35, "screening": 0.0967, "electrons": "34 σ, 40 π, 16 δ, 4 φ", "spin": 0, "S²": 0.0, "highest_filled_level_eV": -6.64, "dipole_D": -3.27, "starts_tried": 5}, {"distance_Å": 0.4, "screening": 0.0768, "electrons": "34 σ, 40 π, 16 δ, 4 φ", "spin": 0, "S²": 0.0, "highest_filled_level_eV": -6.75, "dipole_D": -2.29, "starts_tried": 5}, {"distance_Å": 0.45, "screening": 0.0613, "electrons": "34 σ, 40 π, 16 δ, 4 φ", "spin": 0, "S²": 0.0, "highest_filled_level_eV": -7.07, "dipole_D": -1.58, "starts_tried": 5}, {"distance_Å": 0.5, "screening": 0.0493, "electrons": "34 σ, 40 π, 16 δ, 4 φ", "spin": 0, "S²": 0.0, "highest_filled_level_eV": -7.58, "dipole_D": -0.78, "starts_tried": 5}, {"distance_Å": 0.6, "screening": 0.0329, "electrons": "34 σ, 40 π, 16 δ, 4 φ", "spin": 0, "S²": 0.0, "highest_filled_level_eV": -7.39, "dipole_D": 0.89, "starts_tried": 6}, {"distance_Å": 0.7, "screening": 0.0228, "electrons": "34 σ, 40 π, 16 δ, 4 φ", "spin": 0, "S²": 0.0, "highest_filled_level_eV": -7.56, "dipole_D": 2.32, "starts_tried": 5}, {"distance_Å": 0.8, "screening": 0.0161, "electrons": "34 σ, 40 π, 16 δ, 4 φ", "spin": 0, "S²": 0.0, "highest_filled_level_eV": -6.34, "dipole_D": 4.04, "starts_tried": 9}, {"distance_Å": 0.9, "screening": 0.0111, "electrons": "35 σ, 39 π, 16 δ, 4 φ", "spin": 2, "S²": 2.01, "highest_filled_level_eV": -5.55, "dipole_D": 0.76, "starts_tried": 11}, {"distance_Å": 1.0, "screening": 0.00762, "electrons": "36 σ, 38 π, 16 δ, 4 φ", "spin": 2, "S²": 2.01, "highest_filled_level_eV": -5.25, "dipole_D": -1.22, "next_configuration_eV": 0.29, "starts_tried": 11}, {"distance_Å": 1.1, "screening": 0.00516, "electrons": "36 σ, 38 π, 16 δ, 4 φ", "spin": 2, "S²": 2.01, "highest_filled_level_eV": -5.86, "dipole_D": -0.25, "starts_tried": 10}, {"distance_Å": 1.2, "screening": 0.00348, "electrons": "36 σ, 38 π, 16 δ, 4 φ", "spin": 2, "S²": 2.01, "highest_filled_level_eV": -5.65, "dipole_D": 0.33, "starts_tried": 10}, {"distance_Å": 1.3, "screening": 0.0023, "electrons": "36 σ, 38 π, 16 δ, 4 φ", "spin": 2, "S²": 2.01, "highest_filled_level_eV": -5.47, "dipole_D": 0.71, "starts_tried": 12}, {"distance_Å": 1.4, "screening": 0.00146, "electrons": "36 σ, 38 π, 16 δ, 4 φ", "spin": 2, "S²": 2.01, "highest_filled_level_eV": -5.39, "dipole_D": 0.99, "starts_tried": 12}, {"distance_Å": 1.5, "screening": 0.000866, "electrons": "36 σ, 38 π, 16 δ, 4 φ", "spin": 2, "S²": 2.02, "highest_filled_level_eV": -5.37, "dipole_D": 1.21, "starts_tried": 12}, {"distance_Å": 1.6, "screening": 0.000439, "electrons": "36 σ, 38 π, 16 δ, 4 φ", "spin": 2, "S²": 2.02, "highest_filled_level_eV": -5.41, "dipole_D": 1.37, "starts_tried": 12}, {"distance_Å": 1.8, "screening": -6.94e-05, "electrons": "36 σ, 38 π, 16 δ, 4 φ", "spin": 2, "S²": 2.02, "highest_filled_level_eV": -5.54, "dipole_D": 1.55, "starts_tried": 12}, {"distance_Å": 2.0, "screening": -0.000295, "electrons": "36 σ, 38 π, 16 δ, 4 φ", "spin": 2, "S²": 2.01, "highest_filled_level_eV": -5.73, "dipole_D": 1.51, "starts_tried": 13}]}, "convergence_with_the_basis": [{"distance_Å": 0.4, "r²SCAN_eV": {"double_zeta": 3306.3, "triple_zeta": 3277.4, "quadruple_zeta": 3273.4}, "triple_over_quadruple_in_%": 0.1}, {"distance_Å": 0.8, "r²SCAN_eV": {"double_zeta": 348.0, "triple_zeta": 343.1, "quadruple_zeta": 342.1}, "triple_over_quadruple_in_%": 0.3}, {"distance_Å": 1.3, "r²SCAN_eV": {"double_zeta": 31.21, "triple_zeta": 30.17, "quadruple_zeta": 30.04}, "triple_over_quadruple_in_%": 0.4}, {"distance_Å": 1.6, "r²SCAN_eV": {"double_zeta": 5.181, "triple_zeta": 4.683, "quadruple_zeta": 4.633}, "triple_over_quadruple_in_%": 1.1}], "against_VASP": {"about": "How close VASP's PAW files can come. These are other runs than those above: r²SCAN without spin and with Fermi smearing of 0.3 eV, for the pair and its atoms, so that both codes treat spin and occupations alike. The values are free energies. VASP had its PBE-made files, a cubic box of 11 Å and the stated cutoff. Its error is against PySCF with all electrons, and includes those of its frozen cores, its overlapping spheres, its cutoff and its box, and that of PySCF's basis. The box's reached 3.5% in tests with Cs, at 3 eV. VASP's error is given as a percentage only where the all-electron repulsion is over 3 eV. A null is a run that didn't converge or finish, as VASP's may not where its spheres overlap far.", "values": [{"distance_Å": 0.9, "all_electrons_eV": 210.0, "VASP_eV": {"P and Au at 400 eV": 124.7, "P_h and Au_sv_GW at 900 eV": 153.0}, "error_in_%": {"P and Au at 400 eV": -40.6, "P_h and Au_sv_GW at 900 eV": -27.2}}, {"distance_Å": 1.0, "all_electrons_eV": 128.8, "VASP_eV": {"P and Au at 400 eV": 86.52, "P_h and Au_sv_GW at 900 eV": 105.0}, "error_in_%": {"P and Au at 400 eV": -32.8, "P_h and Au_sv_GW at 900 eV": -18.5}}, {"distance_Å": 1.1, "all_electrons_eV": 79.07, "VASP_eV": {"P and Au at 400 eV": 59.91, "P_h and Au_sv_GW at 900 eV": 70.6}, "error_in_%": {"P and Au at 400 eV": -24.2, "P_h and Au_sv_GW at 900 eV": -10.7}}, {"distance_Å": 1.2, "all_electrons_eV": 48.4, "VASP_eV": {"P and Au at 400 eV": 40.71, "P_h and Au_sv_GW at 900 eV": 45.78}, "error_in_%": {"P and Au at 400 eV": -15.9, "P_h and Au_sv_GW at 900 eV": -5.4}}, {"distance_Å": 1.3, "all_electrons_eV": 29.13, "VASP_eV": {"P and Au at 400 eV": 26.49, "P_h and Au_sv_GW at 900 eV": 28.42}, "error_in_%": {"P and Au at 400 eV": -9.0, "P_h and Au_sv_GW at 900 eV": -2.4}}, {"distance_Å": 1.4, "all_electrons_eV": 16.79, "VASP_eV": {"P and Au at 400 eV": 16.03, "P_h and Au_sv_GW at 900 eV": 16.61}, "error_in_%": {"P and Au at 400 eV": -4.5, "P_h and Au_sv_GW at 900 eV": -1.0}}, {"distance_Å": 1.5, "all_electrons_eV": 8.803, "VASP_eV": {"P and Au at 400 eV": 8.616, "P_h and Au_sv_GW at 900 eV": 8.757}, "error_in_%": {"P and Au at 400 eV": -2.1, "P_h and Au_sv_GW at 900 eV": -0.5}}, {"distance_Å": 1.6, "all_electrons_eV": 3.654, "VASP_eV": {"P and Au at 400 eV": 3.61, "P_h and Au_sv_GW at 900 eV": 3.639}, "error_in_%": {"P and Au at 400 eV": -1.2, "P_h and Au_sv_GW at 900 eV": -0.4}}, {"distance_Å": 1.8, "all_electrons_eV": -1.623, "VASP_eV": {"P and Au at 400 eV": -1.622, "P_h and Au_sv_GW at 900 eV": -1.613}}, {"distance_Å": 2.0, "all_electrons_eV": -3.398, "VASP_eV": {"P and Au at 400 eV": -3.39, "P_h and Au_sv_GW at 900 eV": -3.374}}, {"distance_Å": 2.2, "all_electrons_eV": -3.653, "VASP_eV": {"P and Au at 400 eV": -3.641, "P_h and Au_sv_GW at 900 eV": -3.626}}]}, "run_times": ["a free atom's levels in PySCF, in r²SCAN and then Hartree–Fock, to choose its frozen core, 2 runs (1 atoms): 3 to 28 s each on 16 vCPUs (AMD EPYC).", "all-electron runs of a free atom in PySCF: a search of its configurations in r²SCAN, and then LDA, PBE0, ωB97M-V, Hartree–Fock, MP2 and CCSD(T), 2 runs (1 atoms): 6 to 216 s each on 16 vCPUs (AMD EPYC).", "all-electron runs of the pair at each distance in PySCF: a search of its configurations in r²SCAN, and then LDA, PBE0, ωB97M-V, Hartree–Fock, MP2 and CCSD(T) (2 atoms): 1,433 s on 32 vCPUs (AMD EPYC).", "a search of the pair's configurations, in all-electron Hartree–Fock in PySCF (2 atoms): 1,119 s on 16 vCPUs (AMD EPYC).", "all-electron runs of a free atom in PySCF, from each high-spin filling of its s and d orbitals: r²SCAN, LDA, PBE0, ωB97M-V, Hartree–Fock, MP2 and CCSD(T) (1 atoms): 109 s on 16 vCPUs (AMD EPYC).", "all-electron r²SCAN single points without spin in PySCF, of the pair and its atoms (2 atoms): 149 s on 16 vCPUs (AMD EPYC)."]}